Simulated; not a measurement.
{"subject": "A step of wet etching: the Ge–Si bond of Ge(SiH₃)F₂–SiH₃, attacked in water by OH⁻, with 3 further water molecules", "context": "The cluster is a free molecule that stands for one site of SiGe, with no lattice to hold it. The etchant is met in TMAH, KOH and ammonia baths. Clusters and etchants are crossed systematically, so this needn't be a workable etch, and one step's rate isn't a film's etch rate.", "cluster_smiles": "[F][Ge:1]([F])([SiH3])[SiH3:2]", "etchant_smiles": "[OH-:3]", "numbered_atoms": "1 is the centre, 2 leaves it, and 3 or an atom like it attacks. Protons on N, O, S and halogens are free to move, so the names are of the starting forms.", "total_charge": -1, "method": {"search": "A learned potential (OrbMol-v2), with a correction for the solvent that we fitted to DFT, searched at random for the complexes, intermediates and saddles, with protons passing directly or by way of the other molecules. It kept only paths on which the named etchant breaks the named bond, though a water may bind the centre too, and which leave the cluster's other bonds whole. So an attack by another of the molecules, on another bond or on a capping group may be faster. Most of that search ran on a quicker network that we taught to copy the potential, which then refined the lowest. All structures are closed shells, so no path by way of radicals, or of the solid's own electrons and holes, was searched.", "structures_and_vibrations": "B3LYP-D4 in PySCF, in a C-PCM continuum of water with SMD's radii (but at least 2 Å for metals), then converged the lowest candidates, followed each saddle downhill to both its ends by relaxations in short steps, and gave the vibrations, by differences of its forces. Its basis is def2-SVP on H to F, and def2-TZVP on heavier atoms without the main groups' f functions, with diffuse functions on N, chalcogens and halogens. Every structure, vibration and energy here is from DFT or beyond. ", "energies": "Final energies are single points by PySCF, in the def2-TZVPD basis with density fitting, in SMD's continuum of water at 25 °C, with SMD18's radii for Br and I and at least 2 Å for each metal. Elements past Kr have def2's scalar-relativistic core potentials, and there is no other relativity, no spin–orbit coupling and no counterpoise correction. The second continuum is C-PCM, with 1.2 times the van der Waals radii (1.32 Å for H, and at least 2.4 Å for metals) and no surface tensions. The values in a vacuum are on the same structures. There most ions with two or more negative charges don't bind their last electrons, which only the basis holds in. CCSD(T) is a composite estimate of its basis limit in a vacuum, with ωB97M-V's solvation energy added: Hartree–Fock in quadruple zeta, MP2's correlation extrapolated from triple and quadruple zeta (both by PySCF), and Psi4's DLPNO-CCSD(T) less its local MP2 in triple zeta, with its normal cut-offs, but for a tight one on pairs and looser ones on triples. The bases are jun-cc-pV(n+d)Z for H, B to F and Al to Cl, cc-pwCVnZ for the d block, and aug-cc-pwCVnZ less its highest diffuse shell for the heavier p block, with core potentials from Cu on. The d block's outer cores and the heavier p block's d shells are correlated, and other cores are frozen. On 14 small reactions of ours, the local approximation was 0.014 eV (0.6% of their mean size) from canonical CCSD(T) on average, and at most 0.04 eV (3%), and bound every complex a little too weakly.", "charges_and_bond_orders": "Charges, Wiberg's bond orders (both in intrinsic atomic orbitals) and frontier levels are ωB97M-V's in SMD. Atoms are numbered by their lines in that point's own structure, and angles are in degrees.", "free_energies": "A free energy adds to each method's energy the zero-point and thermal terms of a rigid rotor and harmonic oscillator, with Grimme's free-rotor entropy for soft modes, at 1 mol/L. Each state is the lowest arrangement that was found for it, with no symmetry number or entropy of conformers, so values are for one bond. Changes of conformer and of hydrogen bonds, the moves of protons away from an intermediate's centre or within the reactants' and products' complexes, and a metal's uptake of water are all taken to be fast.", "barriers_and_rates": "The barrier is the largest rise in free energy along the path, from the separate reactants, their complex, or any intermediate that is reached before that rise's top. B3LYP-D4, with estimated thermal terms, judges which minima off the path are so reached. But where such a minimum seemed deep enough to raise the barrier, and its way in lay within about 30 kJ/mol of that top, ωB97M-V at 25 °C settles it for all methods. Every method's barrier is along the path that is lowest by ωB97M-V, which needn't be its own lowest. Rates are Eyring's, with no tunnelling or recrossing. The continuum is that of pure water at 25 °C at every temperature, which is a rough stand-in for a hot or concentrated bath, and its own entropy is counted in the energy. Bringing molecules together costs a gas's entropy here, so a barrier from the separate reactants probably grows too fast with temperature, by roughly 15 kJ/mol in 100 K, and these rates give no reliable activation energy."}, "known_errors": "These calculations missed their check against measurements, in every method. On 31 measured rates of molecules in water, ωB97M-V's barriers are 13 kJ/mol (17%) off on average, which is over a hundredfold in rate. It orders 49 of 53 clearly different pairs of molecules' rates rightly, but its differences are about as far off as the measured ones are large. Against 19 etch rates of Si, Ge and their compounds, each taken as one site's barrier, it's 27 kJ/mol (30%) off, and orders only 16 of 21 clear pairs rightly, so it doesn't predict selectivities. Its 22 activation energies are 30 kJ/mol (51%) too low on average. No molecule tested an oxidation, fluoride's attack on Si, or any bond of Si or Ge but Si–O, and nothing tested HfO₂, ZrO₂, a low-k film or any III–V compound but AlN. For bonds of Ge, ωB97M-V rightly makes SiGe slower than Si in TMAH, but with a barrier 40 kJ/mol (46%) too high. That of Ge in H₂O₂ is 57 (83%) too high, which wrongly makes it slower than Si there, though it really etches far faster. Water's own path also runs in such a bath, so a barrier above water's doesn't mean that this etchant slows the step. In our own tests, three new searches in place of the one, with an earlier and less thorough way of following them up, moved 102 barriers by 4 kJ/mol (6%) on average, 13 of them by over 10, and by at most 26. Converging and vibrating the structures again in a triple-zeta basis on every atom moved 21 smaller cases' barriers by 1.2 kJ/mol (1.4%) on average, and by at most 4. The forces leave out the grid's response. Adding it, on a finer grid, moved 34 structures' free energies by 0.3 kJ/mol on average (0.4% of a typical barrier), and by at most 3.", "separate_reactants": {"about": "The zero of every level is the cluster alone at 1 mol/L, and the etchant together with its waters at 1 mol/L, each in the continuum.", "cluster": {"centre": "Ge2", "centre's_charge": 0.97, "centre's_neighbours": [{"atoms": "Ge2–Si5", "group": "SiH₃, which leaves", "length_ang": 2.411, "bond_order": 0.93, "charge": 0.45}, {"atoms": "Ge2–F1", "group": "F", "length_ang": 1.804, "bond_order": 0.61, "charge": -0.59, "hydrogen_bonds_accepted": 0, "angle_from_the_leaving_atom": 105}, {"atoms": "Ge2–F3", "group": "F", "length_ang": 1.803, "bond_order": 0.61, "charge": -0.59, "hydrogen_bonds_accepted": 0, "angle_from_the_leaving_atom": 105}, {"atoms": "Ge2–Si4", "group": "SiH₃", "length_ang": 2.412, "bond_order": 0.93, "charge": 0.45, "angle_from_the_leaving_atom": 132}], "highest_filled_eV": -9.785, "lowest_empty_eV": 0.693}, "etchant_with_its_waters": {"molecules": "OH⁻ + 3 H₂O", "highest_filled_eV": -9.85}}, "mechanism": "associative: the centre takes a new group, and the bond breaks afterwards", "lowest_path_found": [{"point": "the reactants' complex", "molecules": "GeSi₂H₆F₂ + OH⁻ + 3 H₂O", "free_energy_at_25_C_kJ_per_mol": {"ωB97M-V": 20.0, "PBE0-D3(BJ)": 28.7, "r²SCAN-D4": 19.3, "LC-ωPBE-D3(BJ)": 26.3, "ωB97M-V in C-PCM": 12.6}, "energy_without_thermal_terms_by_ωB97M-V_kJ_per_mol": -46.6, "centre": "Ge2", "centre's_charge": 0.94, "centre's_neighbours": [{"atoms": "Ge2–Si5", "group": "SiH₃, which leaves", "length_ang": 2.387, "bond_order": 0.94, "charge": 0.44}, {"atoms": "Ge2–F1", "group": "F", "length_ang": 1.848, "bond_order": 0.53, "charge": -0.64, "hydrogen_bonds_accepted": 0, "angle_from_the_leaving_atom": 102}, {"atoms": "Ge2–F3", "group": "F", "length_ang": 1.827, "bond_order": 0.56, "charge": -0.62, "hydrogen_bonds_accepted": 0, "angle_from_the_leaving_atom": 106}, {"atoms": "Ge2–Si4", "group": "SiH₃", "length_ang": 2.387, "bond_order": 0.94, "charge": 0.45, "angle_from_the_leaving_atom": 138}]}, {"point": "held point 1", "what": "No lower saddle was found for this part, in which Ge2–O6 forms. In its place this is the structure relaxed with Ge2–O6 held apart, from which DFT falls to the bonded side when it's let go.", "force_left_on_that_bond_eV_per_ang": 0.01, "free_energy_at_25_C_kJ_per_mol": {"ωB97M-V": 28.1, "PBE0-D3(BJ)": 34.7, "r²SCAN-D4": 27.2, "LC-ωPBE-D3(BJ)": 33.7, "ωB97M-V in C-PCM": 26.0}, "energy_without_thermal_terms_by_ωB97M-V_kJ_per_mol": -34.8, "centre": "Ge2", "centre's_charge": 0.94, "centre's_neighbours": [{"atoms": "Ge2–Si5", "group": "SiH₃, which leaves", "length_ang": 2.405, "bond_order": 0.93, "charge": 0.46}, {"atoms": "Ge2–F1", "group": "F", "length_ang": 1.819, "bond_order": 0.58, "charge": -0.59, "hydrogen_bonds_accepted": 1, "angle_from_the_leaving_atom": 105}, {"atoms": "Ge2–F3", "group": "F", "length_ang": 1.819, "bond_order": 0.59, "charge": -0.6, "hydrogen_bonds_accepted": 0, "angle_from_the_leaving_atom": 102}, {"atoms": "Ge2–Si4", "group": "SiH₃", "length_ang": 2.403, "bond_order": 0.94, "charge": 0.45, "angle_from_the_leaving_atom": 137}, {"atoms": "Ge2–O6", "group": "OH", "length_ang": 3.46, "bond_order": 0, "charge": -0.93, "hydrogen_bonds_accepted": 3, "angle_from_the_leaving_atom": 80}], "other_imaginary_modes_counted_as_real_per_cm": ["22i"]}, {"point": "intermediate 1", "what": "an adduct", "molecules": "GeSi₂H₇OF₂⁻ + 3 H₂O", "free_energy_at_25_C_kJ_per_mol": {"ωB97M-V": -45.2, "PBE0-D3(BJ)": -35.2, "r²SCAN-D4": -44.4, "LC-ωPBE-D3(BJ)": -38.8, "ωB97M-V in C-PCM": -46.1}, "energy_without_thermal_terms_by_ωB97M-V_kJ_per_mol": -122.4, "centre": "Ge2", "centre's_charge": 0.92, "centre's_neighbours": [{"atoms": "Ge2–Si5", "group": "SiH₃, which leaves", "length_ang": 2.402, "bond_order": 0.93, "charge": 0.4}, {"atoms": "Ge2–F1", "group": "F", "length_ang": 1.994, "bond_order": 0.37, "charge": -0.67, "hydrogen_bonds_accepted": 1, "angle_from_the_leaving_atom": 90}, {"atoms": "Ge2–F3", "group": "F", "length_ang": 1.971, "bond_order": 0.39, "charge": -0.66, "hydrogen_bonds_accepted": 1, "angle_from_the_leaving_atom": 91}, {"atoms": "Ge2–Si4", "group": "SiH₃", "length_ang": 2.396, "bond_order": 0.94, "charge": 0.42, "angle_from_the_leaving_atom": 127}, {"atoms": "Ge2–O7", "group": "OH", "length_ang": 1.848, "bond_order": 0.69, "charge": -0.84, "hydrogen_bonds_accepted": 1, "angle_from_the_leaving_atom": 119}]}, {"point": "saddle 1", "what": "Between the two ends of its descents, Ge2–Si5 breaks and H18 moves from O7 to Si5.", "unstable_mode_per_cm": "1000i", "that_mode_mostly_changes": ["O7–H18", "Si5–H18"], "free_energy_at_25_C_kJ_per_mol": {"ωB97M-V": 74.4, "PBE0-D3(BJ)": 73.4, "r²SCAN-D4": 65.1, "LC-ωPBE-D3(BJ)": 86.6, "ωB97M-V in C-PCM": 71.8}, "energy_without_thermal_terms_by_ωB97M-V_kJ_per_mol": 25.5, "centre": "Ge2", "centre's_charge": 1.41, "centre's_neighbours": [{"atoms": "Ge2–Si5", "group": "SiH₃, which leaves", "length_ang": 4.098, "bond_order": 0, "charge": -0.06}, {"atoms": "Ge2–F1", "group": "F", "length_ang": 1.791, "bond_order": 0.6, "charge": -0.59, "hydrogen_bonds_accepted": 0, "angle_from_the_leaving_atom": 103}, {"atoms": "Ge2–F3", "group": "F", "length_ang": 1.797, "bond_order": 0.59, "charge": -0.57, "hydrogen_bonds_accepted": 1, "angle_from_the_leaving_atom": 146}, {"atoms": "Ge2–Si4", "group": "SiH₃", "length_ang": 2.397, "bond_order": 0.9, "charge": 0.43, "angle_from_the_leaving_atom": 85}, {"atoms": "Ge2–O7", "group": "OH", "length_ang": 1.747, "bond_order": 0.9, "charge": -0.92, "hydrogen_bonds_accepted": 1, "angle_from_the_leaving_atom": 44}], "other_changing_bonds": [{"atoms": "Si5–H18", "length_ang": 1.904, "bond_order": 0.47}, {"atoms": "O7–H18", "length_ang": 1.18, "bond_order": 0.45}], "other_imaginary_modes_counted_as_real_per_cm": ["6i"]}, {"point": "the products' complex", "molecules": "GeSiH₅O₂F₂⁻ + SiH₄ + 2 H₂O", "free_energy_at_25_C_kJ_per_mol": {"ωB97M-V": -81.7, "PBE0-D3(BJ)": -57.2, "r²SCAN-D4": -74.8, "LC-ωPBE-D3(BJ)": -71.7, "ωB97M-V in C-PCM": -84.2}, "energy_without_thermal_terms_by_ωB97M-V_kJ_per_mol": -148.7, "centre": "Ge2", "centre's_charge": 1.39, "centre's_neighbours": [{"atoms": "Ge2–Si5", "group": "SiH₄, which leaves", "length_ang": 4.555, "bond_order": 0, "charge": 0.56}, {"atoms": "Ge2–F1", "group": "F", "length_ang": 1.924, "bond_order": 0.43, "charge": -0.68, "hydrogen_bonds_accepted": 0}, {"atoms": "Ge2–F3", "group": "F", "length_ang": 1.918, "bond_order": 0.41, "charge": -0.64, "hydrogen_bonds_accepted": 1}, {"atoms": "Ge2–Si4", "group": "SiH₃", "length_ang": 2.389, "bond_order": 0.9, "charge": 0.38}, {"atoms": "Ge2–O6", "group": "OH", "length_ang": 1.816, "bond_order": 0.72, "charge": -0.89, "hydrogen_bonds_accepted": 0}, {"atoms": "Ge2–O7", "group": "OH", "length_ang": 1.822, "bond_order": 0.7, "charge": -0.85, "hydrogen_bonds_accepted": 1}]}], "barrier": {"at_25_C_kJ_per_mol": {"ωB97M-V": 119.6, "PBE0-D3(BJ)": 108.6, "r²SCAN-D4": 109.5, "LC-ωPBE-D3(BJ)": 125.4, "ωB97M-V in C-PCM": 117.9}, "range_over_the_methods_kJ_per_mol": 16.8, "that_range_as_percent_of_ωB97M-V's_barrier": 14, "by_ωB97M-V_it_runs": "from intermediate 1 to saddle 1", "its_parts_by_ωB97M-V_kJ_per_mol": {"energy_in_a_vacuum": 136.8, "the_continuum": 11.0, "zero_point_energy": -22.8, "thermal_enthalpy": 2.2, "minus_T_times_entropy": -7.6}, "the_same_rise_by_the_structures'_B3LYP-D4_kJ_per_mol": 123.4}, "rates": [{"celsius": 25, "barrier_by_ωB97M-V_kJ_per_mol": 119.6, "log10_of_the_rate_per_second_with_1_mol_per_L_of_etchant": {"ωB97M-V": -8.2, "PBE0-D3(BJ)": -6.2, "r²SCAN-D4": -6.4, "LC-ωPBE-D3(BJ)": -9.2, "ωB97M-V in C-PCM": -7.9}, "log10_of_the_dilute_rate_constant_from_the_separate_reactants_by_ωB97M-V_L_per_mol_s": -0.2}, {"celsius": 80, "barrier_by_ωB97M-V_kJ_per_mol": 118.6, "log10_of_the_rate_per_second_with_1_mol_per_L_of_etchant": {"ωB97M-V": -4.7, "PBE0-D3(BJ)": -3.1, "r²SCAN-D4": -3.2, "LC-ωPBE-D3(BJ)": -5.5, "ωB97M-V in C-PCM": -4.4}}], "net_reaction": {"about": "That bond's reaction with the neutral reagent, between separate molecules in the continuum with no explicit water, each at 1 mol/L but for water, which is pure. Against eight measured equilibria, ωB97M-V's net reactions are 28 kJ/mol (109%) too favourable for the four in which HF replaces a borate's OH, and 6 (47%) off on average for the rest.", "smiles": "O + [F][Ge]([F])([SiH3])[SiH3] >> [OH][Ge]([F])([F])[SiH3] + [SiH4]", "free_energy_at_25_C_kJ_per_mol": {"ωB97M-V": -40.2, "PBE0-D3(BJ)": -25.7, "r²SCAN-D4": -38.2, "LC-ωPBE-D3(BJ)": -32.5, "CCSD(T)": -36.2, "ωB97M-V in C-PCM": -41.7}, "energy_without_thermal_terms_by_ωB97M-V_kJ_per_mol": -22.5}, "other_saddles_or_held_points": {"about": "These are the structures' own B3LYP-D4 energies, with no thermal terms, above the reactants' complex. None is on the paths above.", "list": [{"between": ["intermediate 1", "an adduct"], "is_a_saddle": true, "energy_kJ_per_mol": 14.6, "changing_bonds_ang": ["O–H 1.27", "O–H 1.17", "O–H 1.56", "O–H 1.02"]}, {"between": ["intermediate 1", "an intermediate with the bond broken and a new group on the centre"], "is_a_saddle": false, "energy_kJ_per_mol": 76.2, "changing_bonds_ang": ["Ge–Si 3.91"]}, {"between": ["the products' complex", "an intermediate with the bond broken and a new group on the centre"], "is_a_saddle": true, "energy_kJ_per_mol": 76.6, "changing_bonds_ang": ["Si–H 1.95", "O–H 1.16"]}, {"between": ["an intermediate with the bond broken and a new group on the centre", "an intermediate with the bond broken and a new group on the centre"], "is_a_saddle": false, "energy_kJ_per_mol": 77.8, "changing_bonds_ang": ["Ge–O 3.46"]}, {"between": ["the products' complex", "an intermediate with the bond broken and a new group on the centre"], "is_a_saddle": true, "energy_kJ_per_mol": 80.0, "changing_bonds_ang": ["Si–H 1.91", "O–H 1.18"]}, {"between": ["intermediate 1", "an intermediate with the bond broken and a new group on the centre"], "is_a_saddle": true, "energy_kJ_per_mol": 84.5, "changing_bonds_ang": ["Ge–Si 3.54", "Ge–O 2.69"]}]}, "starts_in_the_search": 7776, "series": ["Ge–SiH₃, with F or SiH₃ on the centre, in which what changes is the number of SiH₃ groups on the centre", "Ge(SiH₃)–SiH₃, with H or F on the centre, in which what changes is the number of F groups on the centre", "Ge(SiH₃)–SiH₃, with OH or F on the centre, in which what changes is the number of F groups on the centre", "MF₂ with two M′H₃ groups, one of which leaves, in which what changes is the elements M and M′", "Ge(SiH₃)F₂–SiH₃ with each etchant"], "structures_ang": {"the separate cluster": ["F -0.388 0.747 -2.082", "Ge -0.264 -0.148 -0.521", "F -1.171 -1.633 -0.996", "Si -1.707 1.020 1.019", "Si 2.043 -0.828 -0.354", "H -3.036 1.134 0.375", "H -1.114 2.354 1.272", "H -1.778 0.223 2.265", "H 2.376 -1.550 -1.605", "H 2.866 0.393 -0.201", "H 2.173 -1.712 0.828"], "the reactants' complex": ["F -2.110 2.197 -1.239", "Ge -1.578 0.637 -0.404", "F -3.301 0.079 -0.163", "Si -0.715 -0.656 -2.215", "Si -0.836 1.429 1.722", "O 1.354 -1.895 1.258", "O -1.089 -1.611 0.723", "O 0.991 1.698 -0.962", "O 2.721 -0.030 0.175", "H -0.572 0.207 -3.413", "H 0.596 -1.234 -1.847", "H -1.680 -1.745 -2.512", "H -0.748 2.911 1.689", "H 0.484 0.855 2.058", "H -1.833 1.021 2.744", "H 1.653 -2.766 0.963", "H 3.278 -0.432 -0.507", "H -1.586 -1.767 1.539", "H 1.658 1.091 -0.539", "H 1.198 2.582 -0.626", "H 2.185 -0.817 0.593", "H -0.072 -1.754 0.963"], "held point 1": ["F -1.993 0.276 -1.749", "Ge -1.318 -1.094 -0.761", "F -2.701 -2.246 -1.027", "Si -1.614 -0.501 1.549", "Si 0.408 -2.065 -2.125", "O 1.284 1.089 -0.103", "O -0.772 2.637 -0.632", "O 1.387 -1.314 0.823", "O 1.868 2.438 2.062", "H -0.711 0.590 1.962", "H -3.031 -0.076 1.677", "H -1.387 -1.732 2.340", "H 0.778 -3.369 -1.530", "H -0.209 -2.271 -3.460", "H 1.571 -1.161 -2.230", "H 1.958 1.204 -0.788", "H -1.382 2.047 -1.103", "H 0.026 2.043 -0.444", "H 1.393 -0.350 0.478", "H 1.555 -1.247 1.774", "H 1.235 3.170 2.080", "H 1.654 1.933 1.208"], "intermediate 1": ["F 0.502 -1.431 -1.584", "Ge -0.196 -0.971 0.226", "F -0.674 -0.321 2.024", "Si -0.293 -3.241 0.986", "Si -1.967 0.311 -0.769", "O 1.279 2.426 -0.193", "O 1.443 -0.169 0.519", "O 1.243 0.940 -2.757", "O -0.591 2.408 2.028", "H 0.675 -3.411 2.102", "H 0.036 -4.206 -0.094", "H -1.659 -3.531 1.493", "H -3.101 0.438 0.181", "H -2.445 -0.381 -1.994", "H -1.496 1.668 -1.140", "H 2.112 2.885 -0.009", "H 2.055 -0.495 -0.161", "H 1.418 1.494 0.124", "H 1.265 1.531 -1.980", "H 1.003 0.064 -2.384", "H -0.632 1.429 2.098", "H 0.024 2.562 1.283"], "saddle 1": ["F -1.757 2.958 -1.303", "Ge -1.395 1.445 -0.415", "F -2.768 1.509 0.742", "Si -1.560 -0.470 -1.847", "Si 2.653 1.013 -0.882", "O 1.175 -2.194 0.304", "O 0.026 1.754 0.552", "O -2.526 -0.869 2.406", "O 0.218 -0.459 2.284", "H -2.680 -0.241 -2.785", "H -0.258 -0.559 -2.544", "H -1.800 -1.632 -0.967", "H 2.879 1.481 -2.304", "H 2.870 -0.481 -1.080", "H 3.985 1.374 -0.258", "H 1.762 -1.610 -0.213", "H 1.757 -2.901 0.624", "H 1.032 1.494 -0.007", "H -2.830 -0.100 1.895", "H -1.543 -0.773 2.393", "H 0.569 -1.115 1.640", "H 0.189 0.377 1.766"], "the products' complex": ["F -1.943 -2.245 0.767", "Ge -1.330 -1.133 -0.678", "F -0.665 -0.167 -2.196", "Si -2.096 0.818 0.470", "Si 1.558 0.868 2.222", "O -2.387 -2.051 -1.834", "O 0.328 -1.870 -0.514", "O 2.710 -0.503 -0.932", "O 1.241 1.706 -1.976", "H -1.642 0.764 1.880", "H -1.606 2.061 -0.171", "H -3.581 0.792 0.436", "H 1.129 -0.550 2.191", "H 1.039 1.576 1.029", "H 1.016 1.514 3.444", "H -2.898 -2.706 -1.332", "H 0.497 1.066 -2.064", "H 0.338 -2.449 0.265", "H 2.353 0.337 -1.287", "H 1.896 -1.026 -0.753", "H 1.003 2.253 -1.213", "H 3.039 0.945 2.246"]}, "run_times": ["search by a learned potential (OrbMol-v2) plus a model of solvation, 3 runs (11 to 22 atoms): 32 to 2,007 s each on 16 vCPUs (AMD EPYC).", "convergence of saddles, with the descents to their ends, by B3LYP-D4 in C-PCM water, in PySCF, 7 runs (22 atoms): 462 to 1,012 s each on 8 vCPUs (AMD EPYC, Intel Xeon).", "relaxation of the lowest candidates by B3LYP-D4 in C-PCM water, in PySCF, 3 runs (22 atoms): 272 to 311 s each on 8 vCPUs (AMD EPYC).", "vibrations by B3LYP-D4 in C-PCM water, in PySCF, 5 runs (22 atoms): 396 to 677 s each on 16 vCPUs (AMD EPYC).", "def2-TZVPD single points in PySCF, in four functionals in SMD water, and in ωB97M-V also in C-PCM and a vacuum, 14 runs (3 to 22 atoms): 18 to 739 s each on 4 vCPUs (AMD EPYC).", "relaxation of the lowest candidates by B3LYP-D4 in C-PCM water, in PySCF, 5 runs (3 to 11 atoms): 15 to 108 s each on 4 vCPUs (AMD EPYC, Intel Xeon).", "vibrations by B3LYP-D4 in C-PCM water, in PySCF, 5 runs (3 to 11 atoms): 7 to 208 s each on 4 vCPUs (AMD EPYC, Intel Xeon).", "search by a learned potential (OrbMol-v2) plus a model of solvation, 3 runs (3 to 9 atoms): 10 to 177 s each on 4 vCPUs (AMD EPYC)."]}